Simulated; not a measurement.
{"formula": "RuO2", "space_group": "P4_2/mnm", "property": "phonon-limited electrical resistivity", "method": {"name": "An attempt at harmonic phonons and their coupling to each spin's electrons by linear response in PBEsol, without spin–orbit coupling", "program": "dft", "known_error": "It leaves out magnons and disorder of the spins, and in our tests it gave 0.24 to 0.79 times the measured resistivities of seven magnets that are ordered at 300 K, and Fe's current a polarisation of 21%, against 77% measured in a film (arXiv:2412.20531)."}, "notes": ["It's in PBEsol since the DFT code's linear response in r²SCAN doesn't take magnets.", "The remaining notes are on the crystal's structure and ground state.", "Without a U, r²SCAN can turn an insulating oxide or halide with moments into a metal.", "r²SCAN can give a metal moments that are too large, or that the real one lacks, and can choose the wrong order."], "caution": "The crystal's structure or ground state is in some doubt; see the notes after the results.", "values": {"resistivity_300K_microohm_cm": null}, "structure": {"cell": {"a": 4.497, "c": 3.11}, "sites": [["Ru", "2a", 0, 0, 0], ["O", "4f", 0.3045, 0.3045, 0]], "relaxed_in": "r²SCAN", "starting_structure": "a measured one from the Crystallography Open Database"}, "measured": ["The measured resistivity is 36 μΩ cm, along c, at room temperature, by four-probe measurement, on a single crystal (Paul et al., arXiv:2512.03108, 2025).", "A measured resistivity includes scattering by defects, and in a magnet by spins."], "ground_state": {"method": "r²SCAN", "program": "dft", "energy_above_hull_meV_per_atom": 0, "magnetic_order": "antiferromagnetic"}, "notes_on_the_results": {"notes": ["No value is given. PBEsol loses its moments, so the response would be of another state than the ground state's.", "The remaining notes are on the crystal's structure and ground state.", "The ground state leaves out spin–orbit coupling, which is strong on Ru, and can change or remove the moments, and with them the order and any gap."]}, "run_times": {"this_property": ["PBEsol single point, 3 runs (6 atoms): from 3 s (1,408 k-points) to 45 s (1,408 k-points, spin-polarised) on 4 vCPUs, summing to 57 s.", "PBEsol relaxation (6 atoms, 588 k-points, 6 steps): 19 s on 4 vCPUs (AMD EPYC).", "Together these used 5.1 vCPU-minutes."]}}